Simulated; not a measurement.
{"formula": "Mn3TeO6", "space_group": "R-3", "property": "orbital make-up of the electronic states", "method": {"name": "r²SCAN+U (U = 1.7 eV on Mn), with Löwdin's projections of the states", "program": "our DFT code", "known_error": "In our tests on eleven compounds of Cr to Ni, VASP's U, which acts on other orbitals than our DFT code's, gave the d states 1 to 9 points more of the valence edge, in one made the lowest empty state another band's, and moved the d states' centre up by up to 0.4 eV and the anion's p down by up to 0.6 in the five where those were compared, while another choice of orbitals often changes a share by 10 to 60% of itself."}, "notes": ["Our DFT code projects the states on free atoms' orbitals, made orthogonal by Löwdin's method, and our own script averages over energy, so counts and shares are approximate.", "A shell's centre is the mean energy of the middle 80% of its filled states, over all its element's atoms, and its marks are the means around their 10% and 90% points. Its count includes its share of the bonds, so a formally empty shell has one too.", "What a shell has below the lowest energy that is counted, as in the 2s bands of N, O and F, is left out, so its count can be short.", "Energies are from the valence-band top, and states are counted down to −12 eV, or −17 for Te 5s. A shell may have gaps between its marks, so its centre is a mean and needn't be a level. Weight in a distant band can pull a mark far out, and the centre too.", "The U lowers the filled states of the shell that it acts on and raises the empty ones, so these figures depend on its size.", "The shares of the highest filled and the lowest empty state are means over any states that are degenerate with them. Those within 0.3 eV can differ, since a flatter band nearby can outweigh that state.", "These states are calculated without spin–orbit coupling, which would split Te 5p.", "The remaining notes are on the crystal's structure and ground state.", "In our tests on oxides of divalent Mn or Ni, the gap in r²SCAN with a U was mostly too narrow, by up to 1.8 eV.", "r²SCAN+U can choose the wrong magnetic order, or give one to a crystal that really has none."], "caution": "Some of these results are doubtful; see the notes after them.", "values": {"filled_shells": {"Mn 3d": {"electrons_per_atom": 5.2, "centre_eV": -2.49, "lower_mark_eV": -4.8, "upper_mark_eV": -0.6}, "Te 5s": {"electrons_per_atom": 0.7, "centre_eV": -10.71, "lower_mark_eV": -11.0, "upper_mark_eV": -8.5}, "Te 5p": {"electrons_per_atom": 1.2, "centre_eV": -6.8, "lower_mark_eV": -7.3, "upper_mark_eV": -4.0}, "O 2p": {"electrons_per_atom": 5.2, "centre_eV": -3.95, "lower_mark_eV": -6.8, "upper_mark_eV": -1.4}}, "shares_within_0.3_eV_of_the_valence_band_top_percent": {"O 2p": 51, "Mn 3d": 47, "the rest": 2}, "shares_within_0.3_eV_of_the_conduction_band_bottom_percent": {"O 2p": 22, "Te 5s": 18, "Mn 3d": 3, "the rest": 57}, "shares_of_the_highest_filled_state_percent": {"O 2p": 53, "Mn 3d": 45, "the rest": 1}, "shares_of_the_lowest_empty_state_percent": {"O 2p": 18, "Te 5s": 17, "Mn 3d": 2, "the rest": 62}}, "structure": {"cell": {"a": 8.885, "c": 10.714}, "sites": [["Mn", "18f", 0.0382, 0.264, 0.2134], ["Te", "3a", 0, 0, 0], ["Te", "3b", 0, 0, 0.5], ["O", "18f", 0.0265, 0.1831, 0.889], ["O", "18f", 0.0318, 0.1974, 0.403]], "relaxed_in": "r²SCAN+U (U = 1.7 eV on Mn)", "starting_structure": "a measured one from the Crystallography Open Database"}, "ground_state": {"method": "r²SCAN+U", "program": "our DFT code", "energy_above_hull_meV_per_atom": 9, "magnetic_order": "antiferromagnetic"}, "notes_on_the_results": {"notes": ["The rest of the states lies in shells that aren't named, such as most elements' outer s, or in no orbital, as between the atoms. At the conduction-band bottom it is so large that the named shells are a poor description. Most metals' empty p shells aren't projected on, so their neighbours' counts and shares take in part of that weight."]}, "run_times": {"this_property": ["Our DFT code, r²SCAN+U single point with density of states (40 atoms, 48 k-points, 405-point k-mesh for the density of states, spin-polarised): 3.6 min on 16 vCPUs (AMD EPYC)."]}}